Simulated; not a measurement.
{"series": "Ions by the loss of X from InIX, in the gas", "what_changes": "the ligand X", "about": "These values are gathered from the members' own records, and the series may have further members that aren't given here. A pair of members is compared in the methods that have both. The methods disagree on it if two put it in opposite orders, each by more than any stated margin, and it's otherwise too close to tell if one is within that margin. Signs are counted likewise. A percentage is null where the mean size is within the margin. Agreement between methods doesn't show that they're right.", "quantities": [{"quantity": "the threshold at 0 K of dissociative attachment, with the electron on what is lost, in eV", "methods_and_checks": ["A threshold is the least energy that an electron has to bring for the parts at rest, with no barrier or resonance calculated, and a negative one means that the step gives out energy. Single points in PySCF, in a triple-zeta basis with diffuse functions (quadruple zeta for CCSD(T)), on ωB97X-D3(BJ) structures, with a shared spin–orbit shift and, unless the value is vertical, zero-point energy. A member may never have been made. Each ion has the lowest form that any start reached. Other isomers weren't searched for, and may lie lower. Thresholds of attachment aren't checked against measurements."], "members": [{"member": "e⁻ + InHI → InI + H⁻ (X = H)", "ωB97M-V": 0.15, "PBE0-D3(BJ)": 0.28, "r²SCAN-D4": 0.32, "B2GP-PLYP-D3(BJ)": 0.2, "CCSD(T)": 0.1}, {"member": "e⁻ + InMeI → InI + CH3⁻ (X = Me)", "ωB97M-V": 0.64, "PBE0-D3(BJ)": 0.76, "r²SCAN-D4": 0.77, "B2GP-PLYP-D3(BJ)": 0.6, "CCSD(T)": 0.56}, {"member": "e⁻ + InFI → InI + F⁻ (X = F)", "ωB97M-V": -0.44, "PBE0-D3(BJ)": -0.38, "r²SCAN-D4": -0.22, "B2GP-PLYP-D3(BJ)": -0.58, "CCSD(T)": -0.49}, {"member": "e⁻ + InClI → InI + Cl⁻ (X = Cl)", "ωB97M-V": -1.54, "PBE0-D3(BJ)": -1.43, "r²SCAN-D4": -1.36, "B2GP-PLYP-D3(BJ)": -1.59, "CCSD(T)": -1.57}, {"member": "e⁻ + InBrI → InI + Br⁻ (X = Br)", "ωB97M-V": -1.74, "PBE0-D3(BJ)": -1.62, "r²SCAN-D4": -1.56, "B2GP-PLYP-D3(BJ)": -1.74, "CCSD(T)": -1.79}, {"member": "e⁻ + InI2 → InI + I⁻ (X = I)", "ωB97M-V": -1.99, "PBE0-D3(BJ)": -1.85, "r²SCAN-D4": -1.82, "B2GP-PLYP-D3(BJ)": -1.92, "CCSD(T)": -2.04}], "agreement": {"margin": 0.05, "all methods": {"on_each_member's_sign": {"agree": 6, "disagree": 0}, "on_each_pair's_order": {"agree": 15, "disagree": 0}}, "PBE0-D3(BJ) against ωB97M-V": {"on_each_member's_sign": {"agree": 6, "disagree": 0}, "on_each_pair's_order": {"agree": 15, "disagree": 0}, "mean_difference": 0.113, "mean_absolute_difference_as_percent_of_the_mean_size": 10.5, "mean_absolute_difference_in_changes_between_members_as_percent_of_their_mean_size": 2.3}, "r²SCAN-D4 against ωB97M-V": {"on_each_member's_sign": {"agree": 6, "disagree": 0}, "on_each_pair's_order": {"agree": 15, "disagree": 0}, "mean_difference": 0.175, "mean_absolute_difference_as_percent_of_the_mean_size": 16.2, "mean_absolute_difference_in_changes_between_members_as_percent_of_their_mean_size": 2.5}, "B2GP-PLYP-D3(BJ) against ωB97M-V": {"on_each_member's_sign": {"agree": 6, "disagree": 0}, "on_each_pair's_order": {"agree": 15, "disagree": 0}, "mean_difference": -0.0183, "mean_absolute_difference_as_percent_of_the_mean_size": 5.4, "mean_absolute_difference_in_changes_between_members_as_percent_of_their_mean_size": 7.0}, "CCSD(T) against ωB97M-V": {"on_each_member's_sign": {"agree": 6, "disagree": 0}, "on_each_pair's_order": {"agree": 15, "disagree": 0}, "mean_difference": -0.0517, "mean_absolute_difference_as_percent_of_the_mean_size": 4.8, "mean_absolute_difference_in_changes_between_members_as_percent_of_their_mean_size": 1.3}}}, {"quantity": "the threshold at 0 K of dissociative ionisation, in eV", "methods_and_checks": ["A threshold is the least energy that an electron has to bring for the parts at rest, with no barrier or resonance calculated, and a negative one means that the step gives out energy. Single points in PySCF, in a triple-zeta basis with diffuse functions (quadruple zeta for CCSD(T)), on ωB97X-D3(BJ) structures, with a shared spin–orbit shift and, unless the value is vertical, zero-point energy. A member may never have been made. Each ion has the lowest form that any start reached. Other isomers weren't searched for, and may lie lower. The check that follows covers only the members that are marked as within it. On 16 measured thresholds of dissociative ionisation (of halomethanes, three hydrides and three carbonyls), ωB97M-V is off by a mean of 0.25 eV (2.1%), which passes the limit of 3% that was set beforehand, as do its trends."], "members": [{"member": "e⁻ + InHI → InI⁺ + H + 2 e⁻ (X = H)", "ωB97M-V": 9.66, "PBE0-D3(BJ)": 9.57, "r²SCAN-D4": 9.72, "B2GP-PLYP-D3(BJ)": 9.46, "CCSD(T)": 9.6}, {"member": "e⁻ + InMeI → InI⁺ + CH3 + 2 e⁻ (X = Me)", "ωB97M-V": 9.45, "PBE0-D3(BJ)": 9.4, "r²SCAN-D4": 9.36, "B2GP-PLYP-D3(BJ)": 9.3, "CCSD(T)": 9.39}, {"member": "e⁻ + InFI → InI⁺ + F + 2 e⁻ (X = F)", "ωB97M-V": 11.65, "PBE0-D3(BJ)": 11.55, "r²SCAN-D4": 11.79, "B2GP-PLYP-D3(BJ)": 11.53, "CCSD(T)": 11.63}, {"member": "e⁻ + InClI → InI⁺ + Cl + 2 e⁻ (X = Cl)", "ωB97M-V": 10.8, "PBE0-D3(BJ)": 10.79, "r²SCAN-D4": 10.93, "B2GP-PLYP-D3(BJ)": 10.67, "CCSD(T)": 10.72}, {"member": "e⁻ + InBrI → InI⁺ + Br + 2 e⁻ (X = Br)", "ωB97M-V": 10.25, "PBE0-D3(BJ)": 10.35, "r²SCAN-D4": 10.48, "B2GP-PLYP-D3(BJ)": 10.24, "CCSD(T)": 10.24}, {"member": "e⁻ + InI2 → InI⁺ + I + 2 e⁻ (X = I)", "ωB97M-V": 9.68, "PBE0-D3(BJ)": 9.82, "r²SCAN-D4": 9.9, "B2GP-PLYP-D3(BJ)": 9.74, "CCSD(T)": 9.67}], "agreement": {"margin": 0.05, "all methods": {"on_each_member's_sign": {"agree": 6, "disagree": 0}, "on_each_pair's_order": {"agree": 14, "disagree": 0, "too_close_to_tell": 1}}, "PBE0-D3(BJ) against ωB97M-V": {"on_each_member's_sign": {"agree": 6, "disagree": 0}, "on_each_pair's_order": {"agree": 14, "disagree": 0, "too_close_to_tell": 1}, "mean_difference": -0.00167, "mean_absolute_difference_as_percent_of_the_mean_size": 0.8, "mean_absolute_difference_in_changes_between_members_as_percent_of_their_mean_size": 12.1}, "r²SCAN-D4 against ωB97M-V": {"on_each_member's_sign": {"agree": 6, "disagree": 0}, "on_each_pair's_order": {"agree": 14, "disagree": 0, "too_close_to_tell": 1}, "mean_difference": 0.115, "mean_absolute_difference_as_percent_of_the_mean_size": 1.4, "mean_absolute_difference_in_changes_between_members_as_percent_of_their_mean_size": 13.9}, "B2GP-PLYP-D3(BJ) against ωB97M-V": {"on_each_member's_sign": {"agree": 6, "disagree": 0}, "on_each_pair's_order": {"agree": 14, "disagree": 0, "too_close_to_tell": 1}, "mean_difference": -0.0917, "mean_absolute_difference_as_percent_of_the_mean_size": 1.1, "mean_absolute_difference_in_changes_between_members_as_percent_of_their_mean_size": 11.5}, "CCSD(T) against ωB97M-V": {"on_each_member's_sign": {"agree": 6, "disagree": 0}, "on_each_pair's_order": {"agree": 14, "disagree": 0, "too_close_to_tell": 1}, "mean_difference": -0.04, "mean_absolute_difference_as_percent_of_the_mean_size": 0.4, "mean_absolute_difference_in_changes_between_members_as_percent_of_their_mean_size": 3.6}}}, {"quantity": "the threshold at 0 K of dissociative attachment, with the electron on what remains, in eV", "methods_and_checks": ["A threshold is the least energy that an electron has to bring for the parts at rest, with no barrier or resonance calculated, and a negative one means that the step gives out energy. Single points in PySCF, in a triple-zeta basis with diffuse functions (quadruple zeta for CCSD(T)), on ωB97X-D3(BJ) structures, with a shared spin–orbit shift and, unless the value is vertical, zero-point energy. A member may never have been made. Each ion has the lowest form that any start reached. Other isomers weren't searched for, and may lie lower. Thresholds of attachment aren't checked against measurements."], "members": [{"member": "e⁻ + InHI → InI⁻ + H (X = H)", "ωB97M-V": 0.23, "PBE0-D3(BJ)": 0.14, "r²SCAN-D4": 0.23, "B2GP-PLYP-D3(BJ)": 0.09, "CCSD(T)": 0.15}, {"member": "e⁻ + InMeI → InI⁻ + CH3 (X = Me)", "ωB97M-V": 0.02, "PBE0-D3(BJ)": -0.03, "r²SCAN-D4": -0.13, "B2GP-PLYP-D3(BJ)": -0.07, "CCSD(T)": -0.06}, {"member": "e⁻ + InFI → InI⁻ + F (X = F)", "ωB97M-V": 2.22, "PBE0-D3(BJ)": 2.12, "r²SCAN-D4": 2.3, "B2GP-PLYP-D3(BJ)": 2.16, "CCSD(T)": 2.18}, {"member": "e⁻ + InClI → InI⁻ + Cl (X = Cl)", "ωB97M-V": 1.37, "PBE0-D3(BJ)": 1.36, "r²SCAN-D4": 1.44, "B2GP-PLYP-D3(BJ)": 1.3, "CCSD(T)": 1.27}, {"member": "e⁻ + InBrI → InI⁻ + Br (X = Br)", "ωB97M-V": 0.81, "PBE0-D3(BJ)": 0.92, "r²SCAN-D4": 0.99, "B2GP-PLYP-D3(BJ)": 0.87, "CCSD(T)": 0.79}, {"member": "e⁻ + InI2 → InI⁻ + I (X = I)", "ωB97M-V": 0.25, "PBE0-D3(BJ)": 0.39, "r²SCAN-D4": 0.41, "B2GP-PLYP-D3(BJ)": 0.37, "CCSD(T)": 0.22}], "agreement": {"margin": 0.05, "all methods": {"on_each_member's_sign": {"agree": 5, "disagree": 0, "too_close_to_tell": 1}, "on_each_pair's_order": {"agree": 14, "disagree": 0, "too_close_to_tell": 1}}, "PBE0-D3(BJ) against ωB97M-V": {"on_each_member's_sign": {"agree": 5, "disagree": 0, "too_close_to_tell": 1}, "on_each_pair's_order": {"agree": 14, "disagree": 0, "too_close_to_tell": 1}, "mean_difference": 0.0, "mean_absolute_difference_as_percent_of_the_mean_size": 10.2, "mean_absolute_difference_in_changes_between_members_as_percent_of_their_mean_size": 12.3}, "r²SCAN-D4 against ωB97M-V": {"on_each_member's_sign": {"agree": 5, "disagree": 0, "too_close_to_tell": 1}, "on_each_pair's_order": {"agree": 14, "disagree": 0, "too_close_to_tell": 1}, "mean_difference": 0.0567, "mean_absolute_difference_as_percent_of_the_mean_size": 13.1, "mean_absolute_difference_in_changes_between_members_as_percent_of_their_mean_size": 14.3}, "B2GP-PLYP-D3(BJ) against ωB97M-V": {"on_each_member's_sign": {"agree": 5, "disagree": 0, "too_close_to_tell": 1}, "on_each_pair's_order": {"agree": 14, "disagree": 0, "too_close_to_tell": 1}, "mean_difference": -0.03, "mean_absolute_difference_as_percent_of_the_mean_size": 11.0, "mean_absolute_difference_in_changes_between_members_as_percent_of_their_mean_size": 11.7}, "CCSD(T) against ωB97M-V": {"on_each_member's_sign": {"agree": 5, "disagree": 0, "too_close_to_tell": 1}, "on_each_pair's_order": {"agree": 14, "disagree": 0, "too_close_to_tell": 1}, "mean_difference": -0.0583, "mean_absolute_difference_as_percent_of_the_mean_size": 7.1, "mean_absolute_difference_in_changes_between_members_as_percent_of_their_mean_size": 3.9}}}]}